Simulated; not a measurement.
{"formula": "CaRh2", "space_group": "P6_3/mmc", "property": "band gap", "method": {"name": "HSE06, without phonons or spin–orbit coupling", "program": "dft", "known_error": "In our tests HSE06 closed several narrow gaps, of up to 0.3 eV, and an optical one of 0.75 eV. A zero can also be false where the real crystal has a lower symmetry."}, "structure": {"cell": {"a": 5.286, "c": 8.705}, "sites": [["Ca", "4f", "1/3", "2/3", 0.0682], ["Rh", "2a", 0, 0, 0], ["Rh", "6h", 0.8306, 0.6612, 0.25]], "relaxed_in": "r²SCAN", "starting_structure": "a guess, made by putting other elements into another crystal's structure, and relaxing or resizing it with learned potentials"}, "values": {"band_gap_eV": 0.0}, "measured": ["Measured on CaRh2 (C15, Fd-3m): band gap 0 eV (a metal, no gap)."], "ground_state": {"method": "r²SCAN", "program": "dft", "energy_above_hull_meV_per_atom": 0, "band_gap_eV": 0.0, "magnetic_order": "none"}, "run_times": {"this_property": ["HSE06 single point with band energies (12 atoms, 75 k-points, bands at 6 k-points): 32 s on 16 vCPUs (AMD EPYC)."]}}